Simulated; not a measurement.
{"formula": "ZrNiPdSn", "space_group": "F-43m", "property": "Mössbauer parameters", "of": {"nucleus": "119Sn"}, "method": {"name": "r²SCAN", "program": "dft", "known_error": "In our tests its isomer shifts missed 27 measured ones by 0.12 mm/s on average, and its splittings were typically a quarter off, and too large for tin(II)."}, "notes": ["The parameters are for atoms at rest. Velocities are for the γ ray of 23.87 keV.", "The isomer shift is against CaSnO₃ or SnO₂, from the density at the nucleus by a straight line that is fitted to the measured shifts of 27 sites. How well it ranks similar crystals hasn't been tested.", "The values leave out spin–orbit coupling."], "structure": {"cell": {"a": 6.445}, "sites": [["Zr", "4a", 0, 0, 0], ["Ni", "4c", 0.25, 0.25, 0.25], ["Pd", "4d", 0.75, 0.75, 0.75], ["Sn", "4b", 0.5, 0.5, 0.5]], "relaxed_in": "r²SCAN", "starting_structure": "a calculated one from the Alexandria database"}, "values": {"sites": {"Sn": {"isomer_shift_mm_per_s": 1.31, "quadrupole_splitting_mm_per_s": 0}}}, "ground_state": {"method": "r²SCAN", "program": "dft", "energy_above_hull_meV_per_atom": 118, "magnetic_order": "none"}, "notes_on_the_results": {"notes": ["By Löwdin's projections, Sn's valence shell holds 1.33 s and 3.20 p electrons. These counts move charge from anions to cations, so they compare only between sites with like neighbours, and to about 0.03 electron. In a few test crystals an s electron was worth about +3.6 mm/s of shift, and a p electron −0.4."]}, "run_times": {"this_property": ["r²SCAN single point with electric field gradients, 2 runs (4 atoms): 34 s (18×18×18 k-mesh) and 42 s (25×25×25 k-mesh) on 4 vCPUs.", "r²SCAN single point (4 atoms, 15×15×15 k-mesh): 17 s on 4 vCPUs (AMD EPYC).", "Together these used 6.2 vCPU-minutes."]}}